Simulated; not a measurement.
{"formula": "Mg2NiH4", "space_group": "C2/c", "property": "dielectric response", "method": {"name": "r²SCAN perturbation theory, at 0 K", "program": "dft", "known_error": "In our tests against measurements, in r²SCAN, electronic permittivities over 5, in transition metals' compounds, were typically 16% too high (12 crystals), and static ones under 20 in those compounds were 13% off (10, mostly measured at room temperature)."}, "notes": ["The indices and the reflectance, at normal incidence, hold well below the gap and above the vibrations, and the polarisability is by Clausius and Mossotti's relation. A single permittivity is a mean over directions, and the single index and the reflectance follow from the mean electronic permittivity. The principal indices are listed lowest first, and the birefringence is their spread.", "Tensors have x along a and y in the plane of a and b, and a Born tensor is that of the atom at its site's listed position, with a row for each direction of the field. An element's sites are numbered in the structure's order.", "The listed frequencies are harmonic, at Γ and transverse, with each degenerate set given once. Stability away from Γ wasn't calculated.", "The remaining notes are on the crystal's structure and ground state.", "The gap in r²SCAN is typically 20 to 30% too narrow, by our tests."], "caution": "Some of these results are doubtful; see the notes after them.", "structure": {"cell": {"a": 14.259, "b": 6.349, "c": 6.426, "beta": 113.52}, "sites": [["Mg", "4e", 0, 0.025, 0.25], ["Mg", "4e", 0, 0.5275, 0.25], ["Mg", "8f", 0.236, 0.0129, 0.9207], ["Ni", "8f", 0.1202, 0.2301, 0.0822], ["H", "8f", 0.0116, 0.2921, 0.0554], ["H", "8f", 0.1235, 0.0106, 0.5771], ["H", "8f", 0.1385, 0.3146, 0.8776], ["H", "8f", 0.2093, 0.3059, 0.3025]], "relaxed_in": "r²SCAN", "starting_structure": "a calculated one from the Materials Project"}, "values": {"static_permittivity": 16.5, "electronic_permittivity": 6.69, "ionic_permittivity": 9.78, "refractive_index": 2.59, "principal_refractive_indices": [2.577, 2.584, 2.596], "birefringence": 0.019, "reflectance_below_the_gap": 0.196, "electronic_polarisability_Å3_per_formula_unit": 10.4, "static_permittivity_tensor": [[19.2, 0, -0.6], [0, 14.5, 0], [-0.6, 0, 15.6]], "electronic_permittivity_tensor": [[6.72, 0, -0.03], [0, 6.64, 0], [-0.03, 0, 6.7]], "born_charges_e": [{"site": "Mg1", "mean": 2.05, "tensor": [[2.15, 0, -0.08], [0, 1.97, 0], [-0.18, 0, 2.01]]}, {"site": "Mg2", "mean": 1.92, "tensor": [[1.84, 0, -0.03], [0, 1.91, 0], [0.05, 0, 2.0]]}, {"site": "Mg3", "mean": 1.98, "tensor": [[1.93, 0.1, 0.05], [0.2, 1.97, 0.22], [0.02, 0.11, 2.04]]}, {"site": "Ni", "mean": -2.22, "tensor": [[-2.15, 0.14, 0.15], [0.08, -2.28, 0.05], [0.18, -0.02, -2.24]]}, {"site": "H1", "mean": -0.44, "tensor": [[-0.77, 0.16, 0.02], [0.18, -0.34, 0.02], [-0.03, 0, -0.22]]}, {"site": "H2", "mean": -0.44, "tensor": [[-0.26, -0.05, -0.01], [-0.02, -0.7, 0.04], [-0.02, 0, -0.34]]}, {"site": "H3", "mean": -0.37, "tensor": [[-0.46, -0.1, 0.17], [-0.1, -0.18, 0.21], [0.16, 0.18, -0.48]]}, {"site": "H4", "mean": -0.48, "tensor": [[-0.29, -0.16, -0.33], [-0.13, -0.4, -0.32], [-0.25, -0.3, -0.76]]}], "infrared_active_frequencies_cm-1": [77, 121, 137, 163, 172, 174, 191, 201, 207, 220, 236, 236, 290, 318, 335, 430, 478, 521, 526, 576, 641, 643, 666, 692, 700, 788, 790, 820, 820, 868, 879, 1711, 1721, 1741, 1745, 1772, 1773, 1793, 1812], "permittivity_that_each_adds": [1.76, 0.62, 0.0, 0.3, 0.31, 0.64, 0.33, 1.46, 0.6, 0.63, 1.61, 0.83, 0.06, 0.0, 0.01, 0.0, 0.02, 0.01, 0.01, 0.01, 0.0, 0.11, 0.04, 0.0, 0.03, 0.01, 0.03, 0.01, 0.1, 0.0, 0.03, 0.03, 0.08, 0.01, 0.06, 0.0, 0.02, 0.0, 0.0], "other_optical_frequencies_cm-1": [104, 123, 130, 144, 166, 179, 189, 197, 203, 211, 213, 232, 245, 254, 263, 270, 295, 315, 443, 476, 489, 508, 590, 641, 661, 694, 712, 733, 790, 802, 842, 847, 879, 882, 1744, 1752, 1753, 1759, 1775, 1782, 1806, 1816], "highest_polar_longitudinal_frequency_cm-1": 1813}, "ground_state": {"method": "r²SCAN", "program": "dft", "energy_above_hull_meV_per_atom": 0, "magnetic_order": "none"}, "notes_on_the_results": {"notes": ["The k-mesh may be coarse for the vibrations. It wasn't refined further, since a small error in their forces would change the static permittivity by under 4%.", "Of the 9.78 that the ions add to the mean permittivity, 1.76 comes from the vibration at 77 cm⁻¹ (kinetic energy 90% Mg), 1.61 from that at 236 cm⁻¹ (61% Mg and 38% Ni) and 1.46 from that at 201 cm⁻¹ (69% Mg and 30% Ni). The polar vibrations' mean frequency, weighted by what each adds and taken over inverse squares, is 140 cm⁻¹.", "The lowest optical vibration's kinetic energy is 90% Mg, and the highest one's 100% H.", "The structure's symmetry forbids piezoelectricity."]}, "run_times": {"this_property": ["r²SCAN DFPT Γ-point phonons, permittivity and Born charges with their ground state (28 atoms, 60 k-points, further k-points of its own for the field's response): 2.1 min on 16 vCPUs (Intel Xeon)."]}}